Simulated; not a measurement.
{"step": "Al(CH3CH(CH2)CH3)3Cl* → Al(CH3CH(CH2)CH3)3* + Cl*", "abbreviations": {"CH3CH(CH2)CH3": "isobutyl, C4H9"}, "face": "NiAl(110)", "about": "Part of a network of reactions for the thermal atomic layer deposition of NiAl on itself. The slab was cut from the crystal at rev-vdW-DF2's lattice (a = 2.881 Å), and is 6.2 Å thick, with its lowest 50% of atoms held and Al and Ni outermost. In rev-vdW-DF2 it had the lowest surface energy of 8 endings of 5 low-index faces that aren't polar, each in its smallest cell, at chemical potentials midway between those of the film's equilibria with its two neighbouring solids. In rev-vdW-DF2's tests of this slab with Cl, CO and an adatom, a finer k-mesh than the energies' moved an energy of adsorption by up to 0.02 eV (1.2%), a wider cell (where the site was the same) by 0.01 eV (1.1%), and more held layers by 0.04 eV (2.9%), where the percentages are of those energies' mean size.", "method": "Plane-wave PAW DFT in our DFT code. rev-vdW-DF2 made the structures and vibrations, from starts that learned potentials proposed, and r²SCAN+rVV10, optB88-vdW and RPBE are single points on those structures. optB88-vdW is close kin to rev-vdW-DF2, so their agreement shows little, and RPBE has no dispersion, so it binds large fragments too weakly. A star marks what is adsorbed. Each fragment is alone in its cell on a clean face, where a film that grows is crowded and rough. Energies are electronic, with no zero-point energy unless they say so. The slab is Al56Ni56, with its lowest 56 atoms held, in a cell of 1.64 nm² by 27.5 Å, with a dipole correction. Its k-mesh is 2×2 shifted for structures and 3×3 for energies, which are extrapolated from a Gaussian smearing of 0.2 eV. Each energy had a search for lower electronic states. rev-vdW-DF2's also tested for a magnet, and the other methods have spin only where it found one. Wavenumbers are with the slab held still, so by the reduced mass the stretch of a bond to one of its atoms is too low, by up to about half where that atom is much the lighter. Reactants and products are each at their lowest found, and apart, from runs that aren't among those timed here. For a metal complex that any cycle doses, a whole silane, H2, O2, O3 and N2O, that is only among the forms in which it lands from the gas. Atoms count as bonded within 1.22 times the sum of their covalent radii plus 0.1 Å, and hollows of different stacking aren't told apart.", "search": "The learned potential PET-MAD began 18 scans and 40 guesses with the bonds half made, and refined the lowest, which it also tried at 24 other places. Another learned potential climbed from 32 copies of the lowest tops. DFT tried 4 of the lowest paths, and a lower one may exist. Moves between sites and conformers are taken to be faster than the step. One calculator jumped between all these structures, which is the likely cause of any warning on its trajectory's energy.", "known_errors": ["Against 15 barriers of small molecules on Ru, Rh, Ir and NiAl, derived from measurements (three are those of functionals that match molecular beams, one of them RPBE), the mean absolute error was 0.41 eV (46% of the mean size) in rev-vdW-DF2, 0.50 (55%) in r²SCAN+rVV10, 0.35 (39%) in optB88-vdW and 0.16 (18%) in RPBE. On average rev-vdW-DF2 put the 7 from the gas 0.56 eV (77%) too low, the 5 splittings on the surface 0.29 eV (31%) too low and the 3 recombinations 0.28 eV (22%) too high. In rev-vdW-DF2, 29 differences between them of over 0.2 eV (0.87 on average) were 58% off, and 86% had the right sign. So rev-vdW-DF2 missed our pass mark (0.2 eV and 25%, with differences under 50% off and 85% right in sign). RPBE met it. Trends between faces are barely tested. No measured case had a halogen, a precursor or a large ligand, or was on Mo or a silicide.", "In all 26 whole reactions that were checked against tabulated enthalpies (of metal halides, carbonyls and RuO₄), all four methods put the way from the gaseous precursor to the film too far uphill, by a mean 1.6 to 1.9 eV a molecule (47% to 57% of the mean size). Their spread doesn't show this error, and how it's shared among the steps is unknown.", "A random 162 steps were searched again on PET-MAD alone, about three times as hard and from another seed. In rev-vdW-DF2 its top was over 0.1 eV lower (about 14% of a typical barrier) in 24, and that much higher in 11. Only 10 of the lower ones were converged saddles that lead to the products, and those were at most 0.5 eV lower.", "As a test of the program alone, VASP made r²SCAN+rVV10 single points on the same structures for 1099 steps of smaller fragments without spin. Its barriers differed from our DFT code's by a mean 0.004 eV (0.6% of their mean size), and by at most 0.03."], "outcome": "The top is a saddle that was converged on DFT's forces, with a negative curvature along its mode. DFT relaxations from its two sides gave the structures before and after it. Those could stop at 0.05 eV/Å, so either may be a shelf and no true minimum.", "top_above_the_reactants_eV": {"rev-vdW-DF2": 0.47, "r²SCAN+rVV10": 0.52, "optB88-vdW": 0.46, "RPBE": 0.09, "range": "0.43 eV, 112% of their mean size (0.06 eV without RPBE)"}, "reaction_energy_eV": {"rev-vdW-DF2": -0.06, "r²SCAN+rVV10": -0.21, "optB88-vdW": 0.09, "RPBE": 0.07, "range": "0.30 eV, 279% of their mean size (0.30 eV without RPBE)", "signs": "differ"}, "rates": {"about": "By transition-state theory, at kT/h over the highest in free energy of the top and the two sides, with no tunnelling, diffusion or count of equivalent paths. Where two fragments meet, a constant is per site, and is to be multiplied by both coverages. The adsorbate's atoms vibrate harmonically on a rigid slab, with imaginary modes and those under 50 cm⁻¹ raised to that, which understates the entropy of what is loosely bound.", "°C": [200, 300, 400], "forward": {"rev-vdW-DF2_zero_point_change_to_the_top_eV": -0.02, "rev-vdW-DF2_prefactor_over_the_top_at_300_°C_per_s": "2.8e+13", "log10_rate_constant_per_s": {"rev-vdW-DF2": [8.6, 9.5, 10.1], "r²SCAN+rVV10": [8.0, 9.0, 9.7], "optB88-vdW": [8.8, 9.6, 10.2], "RPBE": [12.7, 12.8, 12.9], "range": [4.7, 3.8, 3.2], "range_without_RPBE": [0.8, 0.6, 0.5]}}, "backward": {"rev-vdW-DF2_zero_point_change_to_the_top_eV": 0.02, "rev-vdW-DF2_prefactor_over_the_top_at_300_°C_per_s": "1.3e+13", "log10_rate_constant_per_s": {"rev-vdW-DF2": [7.2, 8.2, 8.9], "r²SCAN+rVV10": [5.1, 6.5, 7.5], "optB88-vdW": [9.0, 9.8, 10.3], "RPBE": [12.7, 12.8, 12.8], "range": [7.6, 6.3, 5.3], "range_without_RPBE": [3.9, 3.3, 2.8]}}}, "in_rev-vdW-DF2": {"apart": {"Al(CH3CH(CH2)CH3)3Cl*": "C to 1 Al; Cl to 1 Al", "Al(CH3CH(CH2)CH3)3*": "Al to 2 Al and 2 Ni; C to 1 Al", "Cl*": "Cl to 1 Al and 2 Ni"}, "along_the_path": {"before": {"eV_against_the_top_on_the_structures_mesh": -0.28, "parting_Al1–Cl41_Å": 2.51, "bonded": "Cl to 1 Al and 1 Ni"}, "top": {"eV_against_the_top_on_the_structures_mesh": 0.0, "parting_Al1–Cl41_Å": 4.03, "bonded": "Cl to 1 Al"}, "after": {"eV_against_the_top_on_the_structures_mesh": -0.11, "parting_Al1–Cl41_Å": 4.77, "bonded": "Cl to 1 Al and 2 Ni"}}, "at_the_top": {"bonds_to_the_slab_Å": {"Cl41–Al(s)": [2.22]}, "own_bonds_Å": {"Al1–C2": 1.98, "C2–C5": 1.54, "C5–C7": 1.53, "C5–C11": 1.53, "Al1–C15": 1.99, "C15–C18": 1.54, "C18–C20": 1.53, "C18–C24": 1.53, "Al1–C28": 2.01, "C28–C31": 1.54, "C31–C33": 1.53, "C31–C37": 1.53}, "bader_charge_e": -0.88, "bader_charges_e": {"Al1": 2.21, "C2": -0.69, "C5": 0.09, "C7": 0.02, "C11": 0.01, "C15": -0.69, "C18": 0.08, "C20": 0.01, "C24": 0.02, "C28": -0.66, "C31": 0.08, "C33": 0.01, "C37": 0.03, "Cl41": -0.78}, "work_function_eV": {"clean": 4.87, "with_it": 4.76}, "largest_move_of_a_slab_atom_Å": 0.14, "wavenumbers_cm-1": "15i 14 21 23 37 42 46 53 59 63 66 80 87 95 102 113 129 168 175 222 235 241 258 260 265 272 281 321 334 348 365 368 377 403 450 489 514 573 589 635 653 736 787 793 808 894 898 903 929 940 940 943 945 952 954 991 997 1005 1016 1057 1128 1145 1160 1162 1165 1170 1178 1187 1191 1294 1296 1298 1303 1311 1319 1340 1343 1346 1349 1361 1361 1371 1379 1382 1425 1425 1430 1432 1434 1436 1442 1445 1449 1450 1451 1455 2721 2792 2835 2849 2868 2884 2895 2898 2900 2909 2919 2920 2926 2933 2937 2957 2964 2969 2975 2982 2985 2986 2992 2995 2999 3004 3019", "structure_Å": "Al1 0.00 0.00 4.09; C2 -0.53 1.58 5.15; H3 -0.56 1.23 6.20; H4 -1.59 1.77 4.90; C5 0.24 2.91 5.08; H6 -0.26 3.64 5.75; C7 1.68 2.77 5.57; H8 2.19 3.75 5.59; H9 1.72 2.35 6.59; H10 2.26 2.11 4.91; C11 0.21 3.51 3.67; H12 0.72 4.48 3.63; H13 -0.82 3.65 3.31; H14 0.72 2.83 2.95; C15 -1.08 -1.66 4.02; H16 -0.56 -2.33 3.30; H17 -0.93 -2.16 5.00; C18 -2.59 -1.68 3.70; H19 -2.75 -1.20 2.71; C20 -3.11 -3.12 3.61; H21 -3.02 -3.63 4.58; H22 -4.17 -3.15 3.31; H23 -2.53 -3.71 2.88; C24 -3.41 -0.89 4.73; H25 -4.48 -0.92 4.48; H26 -3.11 0.16 4.77; H27 -3.29 -1.33 5.73; C28 1.72 -0.17 3.06; H29 1.27 -0.62 2.14; H30 2.08 0.84 2.77; C31 2.89 -1.06 3.50; H32 3.61 -1.11 2.65; C33 2.44 -2.49 3.79; H34 3.31 -3.14 4.01; H35 1.92 -2.93 2.92; H36 1.76 -2.54 4.65; C37 3.64 -0.46 4.69; H38 4.02 0.55 4.46; H39 2.99 -0.39 5.57; H40 4.50 -1.09 4.96; Cl41 -3.06 1.88 2.26; Al(s) -2.86 1.31 0.13"}}, "notes": ["Whatever has over nine atoms other than H is in a wider cell than the rest. Each energy is taken against its own cell's clean slab."], "run_times": ["a search for a fragment's poses with the learned potential PET-MAD (153 atoms): 1,533 s on 16 vCPUs (Intel Xeon).", "a search for a step's saddles with the learned potential PET-MAD (153 atoms): 1,975 s on 16 vCPUs (Intel Xeon).", "rev-vdW-DF2 search for a saddle and its ends in our DFT code, with the learned potential PET-MAD choosing the steps, 3 runs (153 atoms): 781 to 4,384 s each on 16 vCPUs (AMD EPYC).", "rev-vdW-DF2 relaxation of a slab in our DFT code (112 atoms): 39 s on 16 vCPUs (AMD EPYC).", "rev-vdW-DF2 single point on a slab in our DFT code, with a search for lower electronic states, 3 runs (112 to 153 atoms): 33 to 738 s each on 16 vCPUs (AMD EPYC, Intel Xeon).", "r²SCAN+rVV10 single point on a slab in our DFT code, with a search for lower electronic states, 2 runs (112 to 153 atoms): 213 to 371 s each on 16 vCPUs (AMD EPYC).", "optB88-vdW single point on a slab in our DFT code, with a search for lower electronic states, 2 runs (112 to 153 atoms): 73 to 151 s each on 16 vCPUs (AMD EPYC).", "RPBE single point on a slab in our DFT code, with a search for lower electronic states, 2 runs (112 to 153 atoms): 48 to 121 s each on 16 vCPUs (AMD EPYC).", "searches for saddles and their ends with a learned potential, and not DFT (153 atoms): 31 s on one shared H100.", "rev-vdW-DF2 relaxation of a held top in our DFT code, with the learned potential PET-MAD choosing the steps (153 atoms): 271 s on 16 vCPUs (Intel Xeon).", "rev-vdW-DF2 force constants of an adsorbate by finite differences in our DFT code, 7 runs (153 atoms): 932 to 4,025 s each on 16 vCPUs (AMD EPYC, Intel Xeon)."]}